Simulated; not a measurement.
{"formula": "NiZnSi", "space_group": "P4/nmm", "property": "Bader charges", "method": {"name": "r²SCAN, with Bader's analysis of the density", "program": "our DFT code", "known_error": "In our tests on over 100 crystals, our DFT code's and VASP's mean charges of an element differed by 0.01 e in the median, and by about 0.3 e at most, in perchlorates, where our DFT code's match a calculation with all the electrons."}, "notes": ["A Bader charge is not an oxidation state: in a salt it's usually smaller, and in an alloy it also counts how the atoms share the space.", "Our own script averages the atoms' charges, and gives any maximum of the density on a bond between two like atoms of a non-metal or metalloid to those atoms.", "Electrons between the atoms, as in an electride, count as an atom's unless the density has a maximum there."], "structure": {"origin_choice": 2, "cell": {"a": 3.765, "c": 5.577}, "sites": [["Ni", "2a", 0.75, 0.25, 0], ["Zn", "2c", 0.25, 0.25, 0.3127], ["Si", "2c", 0.25, 0.25, 0.7502]], "relaxed_in": "r²SCAN", "starting_structure": "a calculated one from the Alexandria database"}, "values": {"mean_charges_e": {"Ni": -0.4, "Zn": 0.36, "Si": 0.03}, "mean_basin_volumes_Å3": {"Ni": 11.7, "Zn": 12.8, "Si": 15.0}}, "ground_state": {"method": "r²SCAN", "program": "our DFT code", "energy_above_hull_meV_per_atom": 114, "magnetic_order": "none"}, "run_times": {"this_property": ["Our DFT code, r²SCAN single point with Bader charges (6 atoms, 1,210 k-points): 36 s on 4 vCPUs (Intel Xeon)."]}}